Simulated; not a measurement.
{"formula": "K2(OH)Br", "space_group": "P2_1/m", "property": "point defect", "of": {"defect": "Br vacancy"}, "method": {"name": "r²SCAN supercell at one k-point, searched from several starting structures in PBEsol, corrected for its size, and set against HSE06's band edges", "program": "VASP 6.6.1, with our DFT code for the band edges and the permittivity, and pydefect 0.10.1 for the correction", "known_error": "Seven anion vacancies' levels were 0.6 eV from measured ones on average; formation energies were 0.5 eV off for Schottky and Frenkel pairs, nearly all in halides, and a like calculation of neutral oxygen vacancies was 0.8 eV off."}, "notes": ["Charges from +1 to −1 were calculated, in a supercell of 50 atoms whose images lie 10.0 Å apart. There, at one mean-value k-point, away from Γ, VASP relaxed six defect structures with PBEsol, and then, with r²SCAN, the best at each charge that the defect held. A relaxation stops, often at its first step in the second functional, once it is predicted to gain under 4 meV more in the first or 8 meV in the second, and that gain is counted. One that runs out of steps may have up to 50 meV left. The size correction (after Kumagai and Oba) uses a static permittivity of 5.4 to 6.2 by axis.", "The remaining notes are on the crystal's structure and ground state.", "The gap in r²SCAN is typically 20 to 30% too narrow, by our tests."], "caution": "Some of these results are doubtful; see the notes after them.", "structure": {"cell": {"a": 6.71, "b": 4.248, "c": 8.47, "beta": 108.15}, "sites": [["K", "2e", 0.205, 0.25, 0.3818], ["K", "2e", 0.2098, 0.25, 0.966], ["O", "2e", 0.8135, 0.25, 0.8281], ["H", "2e", 0.6622, 0.25, 0.7887], ["Br", "2e", 0.6784, 0.25, 0.3]], "relaxed_in": "r²SCAN", "starting_structure": "a calculated one from the Materials Project"}, "values": {"host_band_gap_eV": 5.17, "stable_charges": [1, 0], "transition_levels": [{"charges": "+1/0", "above_valence_band_eV": 3.95, "below_conduction_band_eV": 1.22}], "formation_energy_with_fermi_level_at_valence_band_top_eV": {"+1": -3.6, "0": 0.35, "-1": 5.56}, "formation_energy_with_fermi_level_in_mid_gap_eV": -1.01, "growth_for_these_energies": {"favours_the_defect": "most", "chemical_potentials_from_elements_at_0_K_eV": {"Br": -3.98}, "in_equilibrium_with": ["elemental K", "solid KBr from the Materials Project"]}, "opposite_growth": {"chemical_potentials_from_elements_at_0_K_eV": {"Br": -1.95}, "in_equilibrium_with": ["O₂ gas at 1000 K and 1 bar", "solid KBr from the Materials Project", "solid KOH from the Materials Project", "solid KOH·H₂O from the Materials Project"], "adds_to_formation_energy_eV": 2.03}, "unpaired_electrons": {"+1": 0, "0": 1}, "capture_of_a_carrier": {"charge_before": 0, "captures": "hole", "zero_phonon_line_eV": 3.95, "relaxation_energy_eV": 0.72, "mean_phonon_energy_meV": 39, "huang_rhys_factor": 18.6, "classical_barrier_to_nonradiative_capture_eV": 3.62, "emission_peak_if_radiative_eV": 3.23, "emission_width_at_300_K_eV": 0.49}}, "ground_state": {"method": "r²SCAN", "program": "our DFT code", "energy_above_hull_meV_per_atom": 3, "magnetic_order": "none"}, "notes_on_the_results": {"notes": ["Aligned by the mean electrostatic potential, HSE06's valence-band top lies 0.74 eV below r²SCAN's, and its conduction-band bottom 0.17 eV above r²SCAN's, whose gap is 4.26 eV with the supercell's settings. Unless it is said below, a deep level stays put while those edges move, so its depth changes by that edge's shift.", "No negative state was found to be stable in the gap (though the crossing (0/−1) lies only 0.04 eV inside the conduction band).", "At a charge of +1, its 2 nearest H (at first 3.04 Å away) move about 0.1 Å outwards, and its 7 nearest K (at first 3.33 to 3.51 Å away) move by 0.1 to 0.3 Å outwards. At a charge of 0, with one unpaired electron and 73% of the atoms' spin on seven K, its 2 nearest H (at first 3.04 Å away) move by under 0.05 Å on average, and its 7 nearest K (at first 3.33 to 3.51 Å away) move by under 0.05 Å on average.", "These energies put the crystal 3 meV per atom above its competing phases of other formulas, which is within the functional's error, so it is taken as level with them, which narrows the chemical potentials' range or fixes them.", "At a charge of 0 the defect can capture a hole from the valence-band top, which frees 3.95 eV. The atoms then move, by 3.6 amu^½ Å in mass-weighted distance, and give 0.72 eV to phonons, so the emission peaks at 3.23 eV. Of that relaxation, 0.45 eV is the correction for the cell's size, mostly for the ions' polarisation beyond it. The motion and its forces are only those within the cell. By the forces that set off that motion, the phonons' mean energy is 39 meV, and so the Huang–Rhys factor is 19. That makes the band 0.39 eV wide at half its height in the cold, and 0.49 eV at 300 K. The two states' parabolas cross 3.6 eV up, which is the classical barrier to capture without light. Any error in HSE06's gap passes into these energies. Stiff modes rule the phonons' mean energy, so the Huang–Rhys factor is a lower bound. The hole is taken from its band's edge, though by this method it first traps itself in this crystal, by 0.96 eV, which would lower the zero-phonon line by as much. In our tests in GaN, this method's emission peaks were 0.15 to 0.9 eV too low.", "Br₂, H₂ and O₂ are taken as no richer than at 1000 K and 1 bar, and all else is at 0 K. With the Fermi level less than 3.60 eV above the valence-band top its energy is below zero, so it would form until it had pushed the Fermi level back.", "HSE06 often makes so wide a gap too narrow, by a few tenths of an eV or, in the widest, by over 2 eV, so levels may lie further from one edge or both than is given, and one just inside the true gap may be missed. The edges' error also passes into the formation energies of charged states, and of those with a shallow or localised carrier."]}, "run_times": {"this_property": ["Our DFT code, r²SCAN single point (10 atoms, 36 k-points): 10 s on 4 vCPUs (Intel Xeon).", "Our DFT code, HSE06 single point with band energies (10 atoms, 30 k-points, bands at 3 k-points): 43 s on 16 vCPUs (Intel Xeon).", "Our DFT code, r²SCAN single point with band energies (10 atoms, 96 k-points, bands at 4 k-points): 13 s on 4 vCPUs (Intel Xeon).", "Our DFT code, r²SCAN DFPT Γ-point phonons, permittivity and Born charges with their ground state (10 atoms, 36 k-points, further k-points of its own for the field's response): 19 s on 16 vCPUs (AMD EPYC).", "pydefect, finite-size charge corrections, 7 runs: 2 to 4 s each on 4 vCPUs, summing to 16 s.", "Its runs, timed or not, include those on the perfect crystal, and any on an element, but not those behind its hull of competing phases."]}}